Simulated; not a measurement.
{"formula": "YCu5S4", "space_group": "Immm", "property": "Bader charges", "method": {"name": "r²SCAN, with Bader's analysis of the density", "program": "our DFT code", "known_error": "In our tests on over 100 crystals, our DFT code's and VASP's mean charges of an element differed by 0.01 e in the median, and by about 0.3 e at most, in perchlorates, where our DFT code's match a calculation with all the electrons."}, "notes": ["Sites are numbered by element in the order of the structure's list, and are given only where an element's atoms differ by 0.05 e or more.", "A Bader charge is not an oxidation state: in a salt it's usually smaller, and in an alloy it also counts how the atoms share the space.", "Our own script averages the atoms' charges, and gives any maximum of the density on a bond between two like atoms of a non-metal or metalloid to those atoms.", "The remaining notes are on the crystal's structure and ground state.", "r²SCAN puts Cu's and Ag's filled d levels too high, so such a compound's gap is typically 0.6 to 1.1 eV too narrow, and can close."], "values": {"mean_charges_e": {"Y": 1.93, "Cu": 0.49, "S": -1.09}, "charges_of_unlike_sites_e": {"Cu1": 0.57, "Cu2": 0.46, "S1": -1.14, "S2": -1.04}, "mean_basin_volumes_Å3": {"Y": 13.6, "Cu": 13.2, "S": 21.1}}, "structure": {"cell": {"a": 3.81, "b": 6.932, "c": 12.438}, "sites": [["Y", "2a", 0, 0, 0], ["Cu", "2d", 0.5, 0, 0.5], ["Cu", "8l", 0, 0.2966, 0.3182], ["S", "4h", 0, 0.222, 0.5], ["S", "4i", 0, 0, 0.2241]], "relaxed_in": "r²SCAN", "starting_structure": "a calculated one from the Alexandria database"}, "ground_state": {"method": "r²SCAN", "program": "our DFT code", "energy_above_hull_meV_per_atom": 95, "magnetic_order": "none"}, "run_times": {"this_property": ["Our DFT code, r²SCAN single point with Bader charges (10 atoms, 240 k-points): 21 s on 4 vCPUs (AMD EPYC)."]}}